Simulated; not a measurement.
{"title": "GeHCl leaving (*Si)GeH₂Cl, on Si(111), with one H on each top Si atom", "sort": "elimination of a divalent product", "process": "chemical etching, by neutral molecules or atoms in a vacuum, with no ions, light or solvent", "equation": "(*Si)GeH₂Cl → *SiH + GeHCl(g)", "notation": "A star marks an atom that is bound to the rest of the solid, a dot a dangling bond, and (g) one molecule or atom in the gas.", "surface": "Si(111), with one H on each top Si atom. In place of one H, a further Ge atom with H, H and Cl was bound to the surface.", "series": [{"series": "A surface atom hands back one end group and leaves with two (the surface: Si(111), with one H on each top Si atom; the site: 1; the atom's end groups: H₂Cl; the atom's bonds to the solid: 1; the added atom: Ge)", "what_changes": "the group that moves", "here": "H"}, {"series": "A surface atom hands back one end group and leaves with two (the surface: Si(111), with one H on each top Si atom; the site: 1; the atom's bonds to the solid: 1; the added atom: Ge; the group that moves: H)", "what_changes": "the atom's end groups", "here": "H₂Cl"}], "method": {"slab": "The slab was cut from the bulk crystal, with 3 bilayers and an H-capped back. The lowest bilayer and its H are held. For this record DFT relaxed all but the 27 held atoms of the slab's 75 (GeSi₅₄H₁₉Cl), in a periodic cell of 11.53 by 11.53 Å at 120° (1.15 nm²) that is 25 Å high. The cell's sides and the held atoms' places were set beforehand, with our DFT code, another plane-wave PAW code.", "dft": "Plane-wave PAW DFT in VASP 6.6.1, with a cutoff of 500 eV, a 2×2 mesh of k-points shifted from Γ by 0.5 and 0.5 of a step, Gaussian smearing of 0.01 eV and a dipole correction. Each gas is one molecule in a box, at the same cutoff. The PAW datasets are VASP's Cl_h, Ge_d, H_GW and Si, whose projectors are applied in real space on slabs. Structures were converged on r²SCAN+rVV10's own forces, to 0.03 eV/Å unless a doubt says otherwise, by our optimiser, in which a learned potential only chooses the next point. Each energy is then a single point from a fresh start, with its total moment held at a whole number. Where a closed shell on a slab had orbitals that polarise easily, or a narrow gap, a start with opposed moments was tried too, and a triplet if that won, if the gap was narrow or, in r²SCAN+rVV10, if one atom had filled and empty levels close together. A molecule with a small gap was tried at other total moments. Other methods began from r²SCAN+rVV10's moments, and on a slab kept an open shell's total. The lowest state is given, and that search can miss a lower one. The values in HSE06-D3(BJ), rev-vdW-DF2 and RPBE are such single points on r²SCAN+rVV10's structures, and not those methods' own minima or saddles. RPBE has no dispersion term, so can put a state that dispersion binds, as it does a large adsorbed molecule, far too high. Short launches in RPBE start each run, seed its spins, and print the charges of r²SCAN+rVV10's orbitals, which they then hold still. Their energies and forces, of which VASP can warn, aren't used. HSE06's exact exchange is on VASP's coarser grid (PRECFOCK = Fast), which by an estimate puts about 1% of such cases off by 0.02 to 0.05 eV, or over 10% of a small value.", "search": "Paths were searched with the potential PET-MAD (PET-MAD-S 1.6, learned from r²SCAN without spin), with D3(BJ) added. From 2 choices of reacting atoms it relaxed 105 poses with the bonds half made, tried to climb from 13 of them to saddles, and drove the bonds from 10 other starts, and found 22 paths, repeats included. 2 of the lowest paths were then tried in DFT. The record gives the lowest, preferring those without side reactions. Each saddle has a negative curvature in DFT, and was followed down on both sides. A lower path, or another reaction altogether, may exist. Beside those counts, a second search from 28 new starts, with another learned potential, offered DFT one further path. The path that is given came from it. The lowest product was also sought by a second search, from new starts.", "clusters": "A value “on a cluster” is the slab's in HSE06-D3(BJ), plus the named method's less HSE06-D3(BJ)'s on H11ClGeSi4, which is cut from each structure around the reacting atoms, with H on its 9 cut bonds. A gas is its own cluster. Those runs are PySCF's, all-electron and scalar-relativistic (X2C), with density fitting and no counterpoise correction. The functionals are in x2c-TZVPPall with added diffuse functions, and the VV10 and rVV10 terms are evaluated on densities that were converged without them. CCSD(T) is on restricted Hartree–Fock orbitals in x2c-TZVPPall, with a frozen core, and without the empty natural orbitals that MP2 and HSE06 hardly fill. MP2 adds those orbitals and the step to x2c-QZVPPall with diffuse functions, without extrapolating. Whatever the cluster leaves out, such as most of a molecule's binding by dispersion, stays the hybrid's. As a test of the cut, the change from r²SCAN+rVV10 to HSE06-D3(BJ) in the reaction energy differs by 0.14 eV between cluster and slab, or 8% of that value. In six steps of deposition, ωB97M-V's values on a cluster lay a mean 0.07 eV (6%) from its values on the whole slab in our DFT code, mostly binding more, and 0.19 eV (25%) for one adsorption.", "zero_point_terms": "They are harmonic, from the vibrations of 8 atoms at and around the reacting bonds, with all the others held. DFT's are from central differences of 0.03 Å, which soften the turning of an X–H, so that a free H₂'s or HF's reads up to about 200i cm⁻¹. "}, "known_errors": ["Against seven measured activation energies of eliminations from silanes, halodisilanes and germanes in the gas, r²SCAN+rVV10 with zero-point terms was off by 0.18 eV on average (8%), and missed our mark on the changes between like reactions (0.28 eV off, or about 100% of their mean size). On those molecules ωB97M-V (7%) and CCSD(T) (5%) met our marks. Taking SiF₂, SiCl₂, GeCl₂ or GeBr₂ out of a whole dimer on a perfect (100) terrace needed about twice the energy that their measured desorption temperatures imply (2.1 eV or 93% more, for an assumed prefactor of 10¹⁴ per second), which missed our mark, so a real face probably loses them by another route. These checks, and any counts of repeated searches, are from calculations in our DFT code, another code. The quickest 26 of 28 steps that were searched afresh in both codes had the same sort of outcome, though in one a search found only a part of the path. Their r²SCAN+rVV10 barriers and other energies differed by a mean 0.018 eV (under 2%), and by at most 0.05 eV but for two reaction energies (0.13 and 0.28 eV), whose searches probably found different products. The other 2 weren't compared.", "In a random 44 steps with a whole barrier, a harder search from another seed moved that by a mean 0.04 eV (3%), and lowered no highest saddle by over 0.05 eV, but in two it found only a barrier 0.3 or 0.5 eV (5 or 48%) higher. Of eight with a partial or stray path, it lowered one by 1.05 eV (75% of those barriers' mean). Of 11 with no barrier, it gave a saddle in one. ", "Energies are electronic ones, extrapolated to no smearing, with no zero-point, thermal or entropy terms and no spin–orbit coupling. They hold for this slab and coverage, and the slab's size wasn't varied for this case."], "doubts": ["Some of these results are doubtful; see the notes after them."], "reacting_bonds": {"mechanism_searched": "The reacting Ge atom hands H to the Si atom below it, and leaves.", "site_and_mechanism": "directly", "bonds_to_form": ["Si46–H73"], "bonds_to_break": ["Ge72–H73", "Ge72–Si46"]}, "outcome": "One saddle was found on the path. After that the new bonds are made, but what leaves had to be dragged off, and fell back when it was let go, so the path's end is no minimum. The path's end lies 0.07 eV above the saddle, so the whole step needs more than its barrier. The step's largest rise is from the surface before the step to the products apart.", "values": [{"quantity": "barrier, for a part of the step", "definition": "The energy of the saddle less that of the surface before the step.", "eV": {"r²SCAN+rVV10": 1.45, "CCSD(T) on a cluster": 1.6, "HSE06-D3(BJ)": 1.54, "rev-vdW-DF2": 1.33, "RPBE": 1.38, "ωB97M-V on a cluster": 1.59}, "agreement": "The slab's 3 methods with dispersion span 0.21 eV, or 14% of r²SCAN+rVV10's value.", "zero_point_term_to_add_eV": {"r²SCAN+rVV10": -0.07}}, {"quantity": "largest rise", "definition": "Each method's own largest rise from one state to a later one, between the reactants and the products, among the states that it calculated. In r²SCAN+rVV10 it's from the surface before the step to the products apart.", "eV": {"r²SCAN+rVV10": 1.68, "CCSD(T) on a cluster": 1.67, "HSE06-D3(BJ)": 1.82, "rev-vdW-DF2": 1.44, "RPBE": 1.38, "ωB97M-V on a cluster": 1.59}, "agreement": "The slab's 3 methods with dispersion span 0.38 eV, or 23% of r²SCAN+rVV10's value.", "zero_point_term_to_add_eV": {"r²SCAN+rVV10": -0.08}}, {"quantity": "reaction energy", "definition": "The energy of the products apart less that of the surface before the step. It's negative where the step releases energy. The surface after was relaxed from this path's end, and may not be in its lowest form.", "eV": {"r²SCAN+rVV10": 1.68, "CCSD(T) on a cluster": 1.67, "HSE06-D3(BJ)": 1.82, "rev-vdW-DF2": 1.44, "RPBE": 0.9, "ωB97M-V on a cluster": 1.57}, "agreement": "The slab's 3 methods with dispersion agree on the sign, and span 0.38 eV, or 23% of r²SCAN+rVV10's value. RPBE, without dispersion, has the same sign as r²SCAN+rVV10.", "zero_point_term_to_add_eV": {"r²SCAN+rVV10": -0.08}}], "notes": ["Where two minima follow each other on the path, the saddle between them wasn't located. They can differ in conformation or in bonding.", "A separate search over sites and conformers found no product of this equation alone that lies more than 0.05 eV below this path's.", "No rate is given, since the barrier or the vibrations that were calculated don't support one."], "states": {"about": "All of these are r²SCAN+rVV10's, unless a key names another method. An atom's number is its place in the cell, and a bonded neighbour is any atom within about 1.3 times the sum of the covalent radii, which at a saddle can be a mere contact. Energies count from the surface before the step, with any arriving gas far away. An imaginary wavenumber is from DFT's curvature along a direction that the optimiser's model gave, so its size is roughly a lower limit. Stiff vibrations are the harmonic ones above 1300 cm⁻¹, of the atoms around the reacting bonds alone. A slab's gap and edges are those of the whole thin slab at its k-points, surface states and underside included, so they aren't the material's own. Those points omit Γ, so they can overstate even the slab's gap, and serve only to compare states. Where a molecule has no bound empty level, its LUMO is a state of its box. The dipole is the whole cell's, and is positive where its positive end is on top. Bader's charges are left out where their basins were doubtful, and on a slab with covalent bonds between like atoms, where their signs can mislead. Hirshfeld's are on another scale, and are usually several times smaller. ", "in_order": [{"state": "the surface before the step", "is": "a minimum", "energy_eV": 0.0, "lengths_Å": {"Si46–H73": 3.3, "Ge72–H73": 1.53, "Ge72–Si46": 2.38}, "stiff_vibrations_per_cm": [2113, 2131], "bonded_neighbours_Å": {"Si46": "Si45 2.35, Si37 2.35, Si43 2.35, Ge72 2.38", "Ge72": "H74 1.53, H73 1.53, Cl75 2.18, Si46 2.38", "H73": "Ge72 1.53"}, "hirshfeld_charges_e": {"Si46": 0.0, "Ge72": 0.23, "H73": -0.05}, "gap_eV": {"r²SCAN+rVV10": 1.43, "HSE06-D3(BJ)": 1.85}, "band_edges_from_the_vacuum_eV": {"r²SCAN+rVV10": {"highest_filled": -5.34, "lowest_empty": -3.91}, "HSE06-D3(BJ)": {"highest_filled": -5.58, "lowest_empty": -3.73}}, "dipole_e_Å": -0.18}, {"state": "the path's start", "is": "a minimum", "energy_eV": 0.0, "lengths_Å": {"Si46–H73": 3.29, "Ge72–H73": 1.53, "Ge72–Si46": 2.38}}, {"state": "the saddle", "is": "a saddle", "energy_eV": 1.45, "lengths_Å": {"Si46–H73": 1.88, "Ge72–H73": 1.71, "Ge72–Si46": 2.41}, "angles_deg": {"Ge72–H73–Si46": 84, "Ge72–Si46–H73": 45}, "imaginary_wavenumber_per_cm": 384, "stiff_vibrations_per_cm": [1514, 2045], "bonded_neighbours_Å": {"Si46": "H73 1.88, Si37 2.34, Si45 2.36, Si43 2.37, Ge72 2.41", "Ge72": "H74 1.54, H73 1.71, Cl75 2.19, Si46 2.41", "H73": "Ge72 1.71, Si46 1.88"}, "hirshfeld_charges_e": {"Si46": 0.05, "Ge72": 0.17, "H73": -0.06}, "gap_eV": {"r²SCAN+rVV10": 1.43, "HSE06-D3(BJ)": 1.85}, "dipole_e_Å": -0.24}, {"state": "intermediate 1", "is": "a minimum", "energy_eV": 1.13, "lengths_Å": {"Si46–H73": 1.55, "Ge72–H73": 1.91, "Ge72–Si46": 2.87}}, {"state": "the path's end", "is": "no minimum, but the point to which the atoms were dragged", "energy_eV": 1.52, "lengths_Å": {"Si46–H73": 1.51, "Ge72–H73": 3.08, "Ge72–Si46": 4.49}}, {"state": "the surface after the step", "is": "a minimum", "lengths_Å": {"Si46–H73": 1.5}, "stiff_vibrations_per_cm": [2146], "bonded_neighbours_Å": {"Si46": "H73 1.50, Si45 2.35, Si37 2.35, Si43 2.35", "H73": "Si46 1.50"}, "hirshfeld_charges_e": {"Si46": 0.06, "H73": -0.07}, "gap_eV": {"r²SCAN+rVV10": 1.43, "HSE06-D3(BJ)": 1.85}, "band_edges_from_the_vacuum_eV": {"r²SCAN+rVV10": {"highest_filled": -5.05, "lowest_empty": -3.62}, "HSE06-D3(BJ)": {"highest_filled": -5.27, "lowest_empty": -3.42}}, "dipole_e_Å": 0.0}, {"state": "the leaving gas", "is": "a molecule of GeHCl", "stiff_vibrations_per_cm": [1876], "bonded_neighbours_Å": {"Ge72": "H74 1.60, Cl75 2.18"}, "hirshfeld_charges_e": {"Ge72": 0.3}, "homo_lumo_gap_eV": {"r²SCAN+rVV10": 2.62, "HSE06-D3(BJ)": 3.39}}]}, "structures": {"about": "Positions in Å of the reacting groups and the atoms that hold them, with the vacuum along +z. The minima and saddles are r²SCAN+rVV10's. The slab is periodic in its plane, so two bonded atoms may be printed a cell apart.", "the path's start": "Si37 5.77 5.55 13.75; Si43 1.91 5.55 13.78; Si45 3.84 2.21 13.77; Si46 3.85 4.44 14.51; Ge72 4.05 4.51 16.88; H73 5.22 3.69 17.40; H74 4.12 5.93 17.45; Cl75 2.28 3.62 17.78", "the saddle": "Si37 5.80 5.56 13.76; Si43 1.93 5.54 13.75; Si45 3.85 2.20 13.77; Si46 3.88 4.44 14.50; Ge72 3.92 4.88 16.87; H73 4.77 3.69 15.98; H74 5.24 5.00 17.66; Cl75 2.69 3.46 17.99", "the surface after the step": "Si37 5.77 5.55 13.76; Si43 1.92 5.55 13.76; Si45 3.85 2.22 13.76; Si46 3.85 4.44 14.52; H73 3.85 4.44 16.02"}, "notes_on_the_results": {"doubts": ["Another proposed path, which might be lower, came to nothing in DFT. What was to leave only moved into another bond."]}, "run_times": ["relaxations with the learned potential PET-MAD and D3(BJ) (75 atoms): 40 s on 8 vCPUs (AMD EPYC).", "search for the step's paths with the learned potential PET-MAD and D3(BJ) (75 atoms): 1,488 s on 16 vCPUs (AMD EPYC).", "starts for a second search with the learned potential PET-MAD and D3(BJ) (75 atoms): 171 s on 8 vCPUs (Intel Xeon).", "searches for saddles and their ends with a learned potential, and not DFT (75 atoms): 24 s on one shared H100.", "single points on a second search's paths with the learned potential PET-MAD and D3(BJ) (75 atoms): 24 s on 4 vCPUs (AMD EPYC).", "search for the lowest product with the learned potential PET-MAD and D3(BJ) (75 atoms): 107 s on 16 vCPUs (AMD EPYC).", "first guesses at the step's saddles with the learned potential PET-MAD and D3(BJ) (75 atoms): 297 s on 16 vCPUs (AMD EPYC).", "relaxations with a learned potential, and not DFT (72 atoms): 9 s on one shared H100.", "checks of the proposed structures with the learned potential PET-MAD and D3(BJ) (75 atoms): 36 s on 8 vCPUs (AMD EPYC).", "single points of a molecule or a capped cluster in HSE06-D3(BJ), ωB97M-V, r²SCAN+rVV10, in a triple-zeta basis, in PySCF, 4 runs (3 to 17 atoms): 24 to 137 s each on 8 vCPUs (AMD EPYC).", "CCSD(T) of a molecule or a capped cluster in a triple-zeta basis, with MP2 in a quadruple-zeta one, in PySCF, 2 runs (17 atoms): 336 to 368 s each on 16 vCPUs (AMD EPYC).", "CCSD(T) of a molecule or a capped cluster in a triple-zeta basis, with MP2 in a quadruple-zeta one, in PySCF, 2 runs (3 to 14 atoms): 14 to 52 s each on 8 vCPUs (AMD EPYC)."]}